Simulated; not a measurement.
{"material": "amorphous In₅₈Sn₃₁Si₆W₅ oxide", "family": "amorphous oxide semiconductors", "design": {"base": "In", "second": "Si", "second_percent": 6, "third": "Sn", "third_percent": 31, "fourth": "W", "fourth_percent": 5}, "nominal_atomic_percent": {"In": 21.01, "O": 63.77, "Si": 2.17, "Sn": 11.23, "W": 1.81}, "method": "One cell of this glass, which learned potentials quenched from the melt and DFT then relaxed. One cell's values scatter about the glass's. Springs kept the hot anions from pairing. So fast a quench leaves more disorder than a real glass has, and the composition may really crystallise or unmix. VASP then calculated the cells in r²SCAN+rVV10 at one k-point, without spin. A cell counts as relaxed if no force is over 0.15 eV/Å. A learned potential proposes how the ions follow a strain or a field, and directions in which it slides are pinned. That can leave one cell's modulus a fifth too high. The moduli are Voigt's averages, an upper bound. Neighbours are counted within 1.32 times the cation's usual distance to its three nearest anions, and their means are over the cations. The mean bond length averages each kind of bond's median. The formation energy is from the elements' crystals and molecules, whose runs had their own cutoff and k-meshes, with no correction. The electrons' responses are plain r²SCAN's. ε∞ is from our DFT code, by perturbation theory on a 3×3×3 mesh, with the cells as VASP had relaxed them. The ions' part of κ is VASP's, with Born charges from a finite field at one k-point. The spectrum is VASP's, of independent electrons on a 3×3×3 mesh, with the empty bands raised by HSE06's shift. Tauc's line is fitted where α is 30,000 to 200,000 per cm, and no gap is given where it ends well below the cells' lowest transitions. The index is at 633 nm, from our DFT code's ε∞, with that spectrum's dispersion.", "check_against_measurements": {"summary": "Against measurements on dense films and bulk glasses of oxides and oxynitrides, this method's mean error, and its root-mean-square error in a change, were: density 1% low and 5% (45 cases); Young's modulus 18% low and 21% (29 cases); index 1% high and 3% (34 cases); dielectric constant κ 3% low and 37% (76 cases); Tauc gap 13% low and 23% (31 cases, and 1 with no value). Over amorphous materials of all sorts, they were 1% high and 2% for 50 bond lengths, and 1% high and 13% for 53 coordination numbers. No formation energy or thermal conductivity was compared. Those cases had ε∞ from VASP's finite field at one k-point, so the index and κ with our DFT code's ε∞ haven't been compared with measurements.", "properties": {"density": {"bar": "met", "least_change_taken_as_resolved": "12%"}, "Young's modulus": {"bar": "missed, with an error in a change of 21% (23% among films), against a bar of 11% and 64% for predicting no change", "least_change_taken_as_resolved": "26%"}, "refractive index": {"bar": "missed, with an error in a change of 4.1% among films, against a bar of 3.5% and 19% for predicting no change", "least_change_taken_as_resolved": "7%"}, "dielectric constant κ": {"bar": "missed, with an error in a change of 37% (45% among films), against a bar of 15% and 90% for predicting no change", "least_change_taken_as_resolved": "57%"}, "mean bond length": {"bar": "missed, with an error in a change of 2.7% among films, against a bar of 2% and 22% for predicting no change", "least_change_taken_as_resolved": "4%"}, "mean coordination number": {"bar": "missed, with an error in a change of 13% (15% among films), against a bar of 10% and 69% for predicting no change", "least_change_taken_as_resolved": "17%"}}}, "atoms_in_the_cell": {"In": 20, "O": 62, "Si": 2, "Sn": 11, "W": 2}, "density_g_per_cm3": 6.59, "youngs_modulus_gpa": 98.846, "mean_coordination": 5.686, "mean_bond_length_angstrom": 2.089, "formation_energy_ev_per_atom": -1.881, "static_dielectric_constant": 17.008, "refractive_index": 2.099, "tauc_gap_ev": 2.71, "bulk_modulus_gpa": 86.464, "shear_modulus_gpa": 37.743, "electronic_dielectric_constant": 4.196, "hse06_gap_between_levels_at_gamma_ev": 2.388, "failures": [], "structure_from_the_learned_potential": {"cubic_cell_side_angstrom": 10.861, "positions_angstrom": {"In": [[8.507, 5.12, 6.204], [5.75, 7.431, 9.219], [8.145, 1.325, 7.002], [9.71, 10.227, 3.668], [10.384, 4.261, 1.047], [1.23, 4.348, 6.366], [8.594, 1.448, 0.961], [1.504, 1.552, 3.03], [2.145, 4.876, 3.153], [2.375, 9.104, 2.776], [8.367, 7.247, 1.077], [5.409, 9.665, 0.658], [4.755, 4.184, 5.563], [0.687, 8.06, 8.568], [6.93, 9.192, 4.177], [5.158, 6.872, 2.901], [1.467, 7.836, 5.499], [3.121, 5.939, 8.465], [7.048, 4.404, 2.618], [0.958, 0.537, 6.377]], "O": [[5.902, 7.519, 4.92], [1.678, 9.459, 9.816], [9.377, 7.022, 5.814], [1.751, 4.937, 0.922], [7.885, 2.259, 5.136], [10.183, 3.867, 5.865], [1.514, 6.601, 9.732], [8.774, 4.329, 8.091], [7.193, 0.283, 10.784], [5.924, 8.764, 2.445], [0.918, 2.638, 0.295], [7.108, 7.716, 7.308], [8.751, 5.284, 10.708], [1.824, 10.843, 1.726], [6.702, 6.134, 1.613], [9.479, 8.188, 8.742], [1.116, 3.732, 8.506], [2.2, 0.221, 4.572], [8.778, 3.093, 2.236], [10.087, 0.334, 1.893], [6.735, 3.164, 0.047], [2.874, 10.194, 7.127], [9.972, 6.112, 1.927], [2.817, 4.594, 5.051], [4.643, 7.057, 7.337], [10.62, 1.18, 4.485], [3.903, 4.264, 7.565], [5.25, 2.2, 5.334], [1.828, 1.105, 8.99], [3.426, 3.284, 10.246], [8.023, 10.306, 7.967], [3.14, 6.581, 2.462], [0.42, 3.455, 3.065], [4.133, 6.478, 10.208], [7.145, 2.399, 8.561], [6.539, 5.408, 9.21], [7.091, 8.362, 10.531], [2.875, 2.956, 2.098], [2.108, 2.303, 6.459], [1.553, 6.548, 7.117], [1.058, 8.183, 1.357], [9.512, 8.924, 0.461], [8.614, 4.983, 4.068], [8.602, 8.22, 3.137], [0.315, 8.695, 3.925], [3.248, 8.588, 4.619], [0.24, 9.228, 6.771], [4.409, 0.574, 0.028], [4.477, 1.331, 8.376], [5.326, 4.936, 3.694], [4.872, 9.325, 9.386], [8.557, 9.939, 5.395], [7.503, 0.285, 3.278], [6.12, 2.516, 2.65], [9.35, 2.88, 10.347], [3.623, 8.71, 1.096], [0.797, 6.079, 4.412], [6.418, 5.346, 6.328], [10.196, 1.391, 7.503], [10.104, 0.28, 10.11], [4.646, 0.349, 3.369], [5.848, 10.507, 5.517]], "Si": [[5.981, 6.929, 6.418], [2.368, 3.395, 0.597]], "Sn": [[5.77, 1.687, 9.921], [9.6, 2.974, 4.179], [0.405, 9.987, 0.569], [2.935, 2.679, 8.286], [0.033, 2.087, 9.278], [2.562, 7.06, 0.526], [3.322, 10.533, 9.153], [3.885, 10.375, 5.396], [9.924, 6.828, 3.787], [8.485, 9.737, 9.818], [8.927, 8.71, 6.887]], "W": [[7.773, 4.215, 9.59], [6.039, 1.314, 3.931]]}}, "structure_relaxed_by_dft": {"cubic_cell_side_angstrom": 10.813, "positions_angstrom": {"In": [[8.471, 5.117, 6.196], [5.714, 7.396, 9.186], [8.059, 1.308, 6.965], [9.698, 10.162, 3.64], [10.34, 4.236, 1.043], [1.195, 4.349, 6.316], [8.519, 1.413, 1.028], [1.459, 1.531, 2.981], [2.15, 4.83, 3.152], [2.39, 9.083, 2.761], [8.333, 7.226, 1.077], [5.395, 9.639, 0.66], [4.743, 4.175, 5.542], [0.684, 8.016, 8.523], [6.921, 9.168, 4.156], [5.112, 6.877, 2.885], [1.51, 7.803, 5.474], [3.093, 5.881, 8.435], [6.998, 4.404, 2.594], [0.928, 0.523, 6.335]], "O": [[5.898, 7.495, 4.892], [1.684, 9.406, 9.761], [9.345, 7.003, 5.809], [1.767, 4.899, 0.9], [7.795, 2.216, 5.081], [10.107, 3.82, 5.851], [1.489, 6.561, 9.697], [8.749, 4.296, 8.064], [7.135, 0.3, 10.739], [5.944, 8.737, 2.423], [0.923, 2.608, 0.284], [7.079, 7.683, 7.289], [8.716, 5.269, 10.675], [1.867, 10.806, 1.67], [6.659, 6.132, 1.599], [9.438, 8.167, 8.729], [1.108, 3.721, 8.455], [2.192, 0.212, 4.517], [8.721, 3.089, 2.238], [10.116, 0.382, 1.898], [6.678, 3.178, 0.076], [2.867, 10.137, 7.073], [9.954, 6.089, 1.921], [2.812, 4.584, 5.052], [4.6, 7.02, 7.294], [10.558, 1.175, 4.476], [3.925, 4.223, 7.548], [5.18, 2.179, 5.298], [1.8, 1.091, 8.926], [3.447, 3.223, 10.187], [7.948, 10.263, 7.942], [3.097, 6.551, 2.482], [0.409, 3.443, 3.052], [4.114, 6.42, 10.172], [7.087, 2.405, 8.543], [6.506, 5.39, 9.164], [7.057, 8.333, 10.484], [2.871, 2.924, 2.097], [2.08, 2.282, 6.391], [1.542, 6.515, 7.087], [1.057, 8.157, 1.349], [9.452, 8.925, 0.51], [8.562, 4.977, 4.057], [8.59, 8.192, 3.142], [0.36, 8.653, 3.907], [3.291, 8.552, 4.597], [0.236, 9.195, 6.739], [4.354, 0.571, 0.036], [4.458, 1.309, 8.315], [5.284, 4.933, 3.673], [4.853, 9.286, 9.332], [8.539, 9.929, 5.377], [7.515, 0.305, 3.19], [6.065, 2.513, 2.623], [9.288, 2.848, 10.332], [3.65, 8.626, 1.111], [0.797, 6.022, 4.428], [6.393, 5.321, 6.305], [10.111, 1.381, 7.463], [10.066, 0.264, 10.046], [4.66, 0.303, 3.353], [5.871, 10.489, 5.506]], "Si": [[5.949, 6.905, 6.391], [2.38, 3.354, 0.587]], "Sn": [[5.683, 1.729, 9.901], [9.535, 2.956, 4.158], [0.419, 9.945, 0.552], [2.911, 2.65, 8.209], [0.007, 2.076, 9.229], [2.544, 7.002, 0.536], [3.305, 10.482, 9.096], [3.893, 10.359, 5.361], [9.895, 6.785, 3.782], [8.437, 9.71, 9.788], [8.885, 8.689, 6.87]], "W": [[7.734, 4.191, 9.559], [6.043, 1.32, 3.914]]}}, "run_times": ["r²SCAN response to a field in our DFT code, 4 runs (97 to 104 atoms): 27 to 38 s each on one H100."]}